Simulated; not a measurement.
{"formula": "LaSnSe", "space_group": "I4/mmm", "property": "Mössbauer parameters", "of": {"nucleus": "119Sn"}, "method": {"name": "r²SCAN+rVV10", "program": "dft", "known_error": "In our tests its isomer shifts missed 27 measured ones by 0.12 mm/s on average, and its splittings were typically a quarter off, and too large for tin(II)."}, "notes": ["The parameters are for atoms at rest. Velocities are for the γ ray of 23.87 keV. The splitting has the sign of eQVzz, for the excited level's tabulated quadrupole moment Q of −132 mb (Stone, IAEA, INDC(NDS)-0833, 2021).", "The isomer shift is against CaSnO₃ or SnO₂, from the density at the nucleus by a straight line that is fitted to the measured shifts of 27 sites. How well it ranks similar crystals hasn't been tested.", "Spin–orbit coupling is left out, which can move the gradients at and beside Sn. In our tests it moved some heavy elements' by next to nothing, and Bi's in Bi₂Se₃ by over half."], "structure": {"cell": {"a": 4.203, "c": 19.17}, "sites": [["La", "4e", 0, 0, 0.1521], ["Sn", "4c", 0, 0.5, 0], ["Se", "4e", 0, 0, 0.3129]], "relaxed_in": "r²SCAN+rVV10", "starting_structure": "a calculated one from the Alexandria database"}, "values": {"sites": {"Sn": {"isomer_shift_mm_per_s": 2.15, "quadrupole_splitting_mm_per_s": 1.84, "Vzz_1e21_V_per_m2": -21.8, "asymmetry": 0.36, "Vzz_axis": "along c"}}}, "ground_state": {"method": "r²SCAN+rVV10", "program": "dft", "energy_above_hull_meV_per_atom": 25, "magnetic_order": "none"}, "notes_on_the_results": {"notes": ["By Löwdin's projections, Sn's valence shell holds 1.44 s and 2.72 p electrons, of which the p orbital along the axis of Vzz holds 1.12 electrons, and the two across it 0.80 each on average. These counts move charge from anions to cations, so they compare only between sites with like neighbours, and to about 0.03 electron. In our tests such counts followed large changes of a gradient, but not always those of about 10%. In a few test crystals an s electron was worth about +3.6 mm/s of shift, and a p electron −0.4."]}, "run_times": {"this_property": ["r²SCAN+rVV10 single point with electric field gradients (6 atoms, 2,352 k-points): 7 s on 16 vCPUs (AMD EPYC).", "r²SCAN+rVV10 single point with electric field gradients (6 atoms, 1,125 k-points): 33 s on 4 vCPUs (Intel Xeon).", "r²SCAN+rVV10 single point (6 atoms, 576 k-points): 41 s on 4 vCPUs (Intel Xeon).", "Together these used 6.8 vCPU-minutes."]}}